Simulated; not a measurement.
{"formula": "KBaRhH6", "space_group": "F-43m", "property": "band gap", "method": {"name": "HSE06, without phonons or spin–orbit coupling, but for the values that name the coupling", "program": "dft", "known_error": "In our tests on 13 compounds of Ru, Rh or Os without moments, to which it gave under 2.3 eV, HSE06's gap was always wider than the measured one, by 0.35 eV on average."}, "notes": ["If this gap lies between the filled and the empty d levels of Rh, excitations within that shell can absorb light far below it.", "The change that spin–orbit coupling makes to the gap is from HSE06 made self-consistent with it."], "values": {"band_gap_eV": 4.32, "gap_type": "direct", "valence_top_at": "X", "conduction_bottom_at": "X", "least_direct_gap_eV": 4.32, "band_gap_with_spin_orbit_eV": 4.29, "gap_type_with_spin_orbit": "indirect, but nearly direct", "valence_top_with_spin_orbit_at": "Γ", "least_direct_gap_with_spin_orbit_eV": 4.32}, "structure": {"cell": {"a": 8.007}, "sites": [["K", "4a", 0, 0, 0], ["Ba", "4b", 0.5, 0.5, 0.5], ["Rh", "4c", 0.25, 0.25, 0.25], ["H", "24g", 0.0421, 0.25, 0.25]], "relaxed_in": "r²SCAN", "starting_structure": "a calculated one, made by putting other elements into a structure from the Materials Project or the Crystallography Open Database and relaxing it with the learned potential PET-OMat"}, "ground_state": {"method": "r²SCAN", "program": "dft", "energy_above_hull_meV_per_atom": 0, "band_gap_eV": 3.23, "magnetic_order": "none"}, "run_times": {"this_property": ["HSE06 single point (9 atoms, 4×4×4 k-mesh): 5 s on 16 vCPUs (AMD EPYC 9R45).", "r²SCAN+SOC single point with band energies (9 atoms, 4×4×4 k-mesh, with a search for the band edges over many further k-points): 5 s on 16 vCPUs (Intel Xeon).", "HSE06+SOC single point (9 atoms, 4×4×4 k-mesh): 53 s on 16 vCPUs (Intel Xeon).", "Together these used 17 vCPU-minutes."]}}